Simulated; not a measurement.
{"formula": "C11H11CdN3O8", "space_group": "P-1", "property": "electric field gradients and quadrupole couplings", "method": {"name": "r²SCAN+rVV10", "program": "dft", "known_error": "In our tests on 74 crystals, 83 quadrupole couplings of various elements lay typically 10% from the measured ones, and within 25% four times in five, though small ones can be far off."}, "notes": ["The gradients are for atoms at rest. Vzz is the tensor's principal value of largest size. A coupling is the size of eQVzz/h, for the isotope's tabulated quadrupole moment Q (Stone, IAEA, INDC(NDS)-0833, 2021). A site's number counts its element's sites in the structure's order.", "Our tests had no ²H, and no ¹⁴N in a molecule. Where water or a CH₃, NH₃ or NH₄ group turns, a measured coupling is an average, and can be far smaller.", "The remaining notes are on the crystal's structure and ground state.", "The gap in r²SCAN+rVV10 is typically 20 to 30% too narrow, by our tests."], "caution": "Some of these results are doubtful; see the notes after them.", "values": {"sites": {"Cd": {"Vzz_1e21_V_per_m2": -10.1, "asymmetry": 0.52}, "C1": {"Vzz_1e21_V_per_m2": 3.8, "asymmetry": 0.27}, "C2": {"Vzz_1e21_V_per_m2": 3.78, "asymmetry": 0.05}, "C3": {"Vzz_1e21_V_per_m2": 3.59, "asymmetry": 0.22}, "C4": {"Vzz_1e21_V_per_m2": 2.34, "asymmetry": 0.36}, "C5": {"Vzz_1e21_V_per_m2": 2.45, "asymmetry": 0.33}, "C6": {"Vzz_1e21_V_per_m2": 3.79, "asymmetry": 0.21}, "C7": {"Vzz_1e21_V_per_m2": -2.24, "asymmetry": 0.07}, "C8": {"Vzz_1e21_V_per_m2": 3.7, "asymmetry": 0.2}, "C9": {"Vzz_1e21_V_per_m2": -2.15, "asymmetry": 0.07}, "C10": {"Vzz_1e21_V_per_m2": -2.99, "asymmetry": 0.59}, "C11": {"Vzz_1e21_V_per_m2": -2.23, "asymmetry": 0.46}, "O1": {"Vzz_1e21_V_per_m2": -11.1, "asymmetry": 0.77, "isotope": "17O", "quadrupole_coupling_size_MHz": 6.89, "highest_NQR_line_MHz": 1.89}, "O2": {"Vzz_1e21_V_per_m2": -12.5, "asymmetry": 0.57, "isotope": "17O", "quadrupole_coupling_size_MHz": 7.72, "highest_NQR_line_MHz": 2.19}, "O3": {"Vzz_1e21_V_per_m2": -11.2, "asymmetry": 0.65, "isotope": "17O", "quadrupole_coupling_size_MHz": 6.91, "highest_NQR_line_MHz": 1.94}, "O4": {"Vzz_1e21_V_per_m2": -12.9, "asymmetry": 0.73, "isotope": "17O", "quadrupole_coupling_size_MHz": 8.02, "highest_NQR_line_MHz": 2.22}, "O5": {"Vzz_1e21_V_per_m2": -10.7, "asymmetry": 0.7, "isotope": "17O", "quadrupole_coupling_size_MHz": 6.65, "highest_NQR_line_MHz": 1.85}, "O6": {"Vzz_1e21_V_per_m2": -13.1, "asymmetry": 0.83, "isotope": "17O", "quadrupole_coupling_size_MHz": 8.13, "highest_NQR_line_MHz": 2.21}, "O7": {"Vzz_1e21_V_per_m2": -22.3, "asymmetry": 0.63, "isotope": "17O", "quadrupole_coupling_size_MHz": 13.8, "highest_NQR_line_MHz": 3.89}, "O8": {"Vzz_1e21_V_per_m2": -22.4, "asymmetry": 0.63, "isotope": "17O", "quadrupole_coupling_size_MHz": 13.9, "highest_NQR_line_MHz": 3.9}, "N1": {"Vzz_1e21_V_per_m2": -4.94, "asymmetry": 0.5, "Vzz_axis": "at 52° to its shortest bond (to C)", "isotope": "14N", "quadrupole_coupling_size_MHz": 2.44, "highest_NQR_line_MHz": 2.14}, "N2": {"Vzz_1e21_V_per_m2": -3.64, "asymmetry": 0.55, "Vzz_axis": "at 89° to the line to its nearest atom, an H", "isotope": "14N", "quadrupole_coupling_size_MHz": 1.8, "highest_NQR_line_MHz": 1.59}, "N3": {"Vzz_1e21_V_per_m2": -2.29, "asymmetry": 0.16, "Vzz_axis": "at 62° to its shortest bond (to O)", "isotope": "14N", "quadrupole_coupling_size_MHz": 1.13, "highest_NQR_line_MHz": 0.896}, "H1": {"Vzz_1e21_V_per_m2": 2.85, "asymmetry": 0.03, "isotope": "2H", "quadrupole_coupling_size_MHz": 0.197, "highest_NQR_line_MHz": 0.149}, "H2": {"Vzz_1e21_V_per_m2": 3.36, "asymmetry": 0.13, "isotope": "2H", "quadrupole_coupling_size_MHz": 0.233, "highest_NQR_line_MHz": 0.182}, "H3": {"Vzz_1e21_V_per_m2": 3.79, "asymmetry": 0.11, "isotope": "2H", "quadrupole_coupling_size_MHz": 0.262, "highest_NQR_line_MHz": 0.204}, "H4": {"Vzz_1e21_V_per_m2": 3.44, "asymmetry": 0.12, "isotope": "2H", "quadrupole_coupling_size_MHz": 0.238, "highest_NQR_line_MHz": 0.186}, "H5": {"Vzz_1e21_V_per_m2": 3.37, "asymmetry": 0.13, "isotope": "2H", "quadrupole_coupling_size_MHz": 0.233, "highest_NQR_line_MHz": 0.182}, "H6": {"Vzz_1e21_V_per_m2": 2.81, "asymmetry": 0.11, "isotope": "2H", "quadrupole_coupling_size_MHz": 0.194, "highest_NQR_line_MHz": 0.151}, "H7": {"Vzz_1e21_V_per_m2": 2.84, "asymmetry": 0.1, "isotope": "2H", "quadrupole_coupling_size_MHz": 0.196, "highest_NQR_line_MHz": 0.152}, "H8": {"Vzz_1e21_V_per_m2": 2.81, "asymmetry": 0.03, "isotope": "2H", "quadrupole_coupling_size_MHz": 0.194, "highest_NQR_line_MHz": 0.147}, "H9": {"Vzz_1e21_V_per_m2": 2.86, "asymmetry": 0.02, "isotope": "2H", "quadrupole_coupling_size_MHz": 0.198, "highest_NQR_line_MHz": 0.149}, "H10": {"Vzz_1e21_V_per_m2": 3.02, "asymmetry": 0.09, "isotope": "2H", "quadrupole_coupling_size_MHz": 0.209, "highest_NQR_line_MHz": 0.161}, "H11": {"Vzz_1e21_V_per_m2": 3.11, "asymmetry": 0.11, "isotope": "2H", "quadrupole_coupling_size_MHz": 0.215, "highest_NQR_line_MHz": 0.167}}}, "structure": {"cell": {"a": 8.944, "b": 9.408, "c": 9.417, "alpha": 115.02, "beta": 103.81, "gamma": 101.1}, "sites": [["Cd", "2i", 0.0336, 0.1915, 0.4623], ["C", "2i", 0.1176, 0.9138, 0.2826], ["C", "2i", 0.1411, 0.6769, 0.0425], ["C", "2i", 0.1487, 0.434, 0.7934], ["C", "2i", 0.1916, 0.7822, 0.215], ["C", "2i", 0.2083, 0.5524, 0.9783], ["C", "2i", 0.3153, 0.7686, 0.3255], ["C", "2i", 0.3008, 0.7562, 0.6918], ["C", "2i", 0.3287, 0.5348, 0.0881], ["C", "2i", 0.3408, 0.0186, 0.776], ["C", "2i", 0.3816, 0.6453, 0.2588], ["C", "2i", 0.4889, 0.0038, 0.8341], ["O", "2i", 0.0419, 0.4525, 0.6941], ["O", "2i", 0.0488, 0.9636, 0.1879], ["O", "2i", 0.1291, 0.9738, 0.4341], ["O", "2i", 0.1372, 0.3691, 0.3728], ["O", "2i", 0.2046, 0.3159, 0.743], ["O", "2i", 0.217, 0.1729, 0.1092], ["O", "2i", 0.4053, 0.2464, 0.4907], ["O", "2i", 0.4651, 0.5042, 0.6768], ["N", "2i", 0.2242, 0.8629, 0.6879], ["N", "2i", 0.4611, 0.8382, 0.7801], ["N", "2i", 0.5133, 0.6302, 0.3724], ["H", "2i", 0.0476, 0.6912, 0.9575], ["H", "2i", 0.0634, 0.4208, 0.3343], ["H", "2i", 0.1451, 0.1427, -0.0021], ["H", "2i", 0.1637, 0.0841, 0.1273], ["H", "2i", 0.177, 0.315, 0.2821], ["H", "2i", 0.2465, 0.6228, 0.6295], ["H", "2i", 0.3098, 0.1276, 0.7887], ["H", "2i", 0.3583, 0.8527, 0.4594], ["H", "2i", 0.381, 0.4378, 0.0411], ["H", "2i", 0.3914, 0.9054, 0.0887], ["H", "2i", 0.4495, 0.2104, 0.1964]], "relaxed_in": "r²SCAN+rVV10", "starting_structure": "a measured one from the Crystallography Open Database"}, "ground_state": {"method": "r²SCAN+rVV10", "program": "dft", "energy_above_hull_meV_per_atom": 261, "magnetic_order": "none"}, "notes_on_the_results": {"notes": ["By Löwdin's projections, N1's p orbital along the axis of Vzz holds 1.55 electrons, and the two across it 1.24 each on average; N2's p orbital along the axis of Vzz holds 1.47 electrons, and the two across it 1.25 each on average; N3's p orbital along the axis of Vzz holds 1.13 electrons, and the two across it 1.05 each on average. These counts move charge from anions to cations, so they compare only between sites with like neighbours, and to about 0.03 electron. In our tests such counts followed large changes of a gradient, but not always those of about 10%.", "Where the asymmetry is near 1, Vzz's sign and axis say little.", "The remaining notes are on the crystal's structure and ground state.", "Its volume ends 7% smaller than in the measured structure from which it began. The calculation leaves out thermal and zero-point expansion."]}, "run_times": {"this_property": ["r²SCAN+rVV10 single point with electric field gradients (68 atoms, 64 k-points): 39 s on 16 vCPUs (AMD EPYC).", "r²SCAN+rVV10 single point (68 atoms, 64 k-points): 66 s on 16 vCPUs (AMD EPYC).", "Together these used 28 vCPU-minutes."]}}